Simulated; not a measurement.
{"formula": "C10H11BrO3", "space_group": "Cc", "property": "band gap under pressure", "method": {"name": "r²SCAN+rVV10, from cells of slightly less and more volume with the shape and atoms relaxed, at 0 K", "program": "dft", "known_error": "In our tests of r²SCAN on nine mostly stiff crystals without moments, the gap's dE/d ln V was on average 1.0 eV from the measured one and its dE/dP 7 meV per GPa, though a soft crystal's error per GPa can be many times that."}, "notes": ["Its molecules, chains or layers are only weakly bound to one another, so the modulus, and any slope per GPa, is rough.", "The remaining notes are on the crystal's structure and ground state.", "In a crystal of molecules, the gap in r²SCAN+rVV10 was typically 35 to 45% narrower than by G₀W₀ in our tests."], "caution": "Some of these results are doubtful; see the notes after them.", "structure": {"cell": {"a": 4.989, "b": 24.707, "c": 7.859, "beta": 105.74}, "sites": [["C", "4a", 0, 0.0836, 0], ["C", "4a", 0.0548, 0.2468, 0.5728], ["C", "4a", 0.0327, 0.1276, 0.1146], ["C", "4a", 0.135, 0.084, 0.8661], ["C", "4a", 0.1555, 0.3982, 0.9397], ["C", "4a", 0.1995, 0.1716, 0.095], ["C", "4a", 0.2532, 0.4129, 0.7802], ["C", "4a", 0.2976, 0.263, 0.1334], ["C", "4a", 0.3032, 0.1268, 0.8467], ["C", "4a", 0.3372, 0.1707, 0.9623], ["H", "4a", 0.0014, 0.3659, 0.9123], ["H", "4a", 0.112, 0.2107, 0.5109], ["H", "4a", 0.0768, 0.4201, 0.6649], ["H", "4a", 0.11, 0.0498, 0.7767], ["H", "4a", 0.1226, 0.2751, 0.0219], ["H", "4a", 0.2284, 0.2595, 0.683], ["H", "4a", 0.3281, 0.3885, 0.0539], ["H", "4a", 0.3331, 0.2936, 0.2368], ["H", "4a", 0.3847, 0.4491, 0.8066], ["H", "4a", 0.4143, 0.1267, 0.7459], ["H", "4a", 0.3679, 0.4501, 0.5117], ["O", "4a", 0.2223, 0.2143, 0.2087], ["O", "4a", 0.4128, 0.3677, 0.7502], ["O", "4a", 0.5037, 0.212, 0.9388], ["Br", "4a", 0.4719, 0.0385, 0.5062]], "relaxed_in": "r²SCAN+rVV10", "starting_structure": "a measured one from the Crystallography Open Database"}, "values": {"gap_slope_with_pressure_meV_per_GPa": -15.6, "gap_slope_with_log_volume_eV": 0.2, "least_direct_gap_slope_with_log_volume_eV": 0.22, "hydrostatic_bulk_modulus_GPa": 13.1}, "ground_state": {"method": "r²SCAN+rVV10", "program": "dft", "energy_above_hull_meV_per_atom": 249, "band_gap_eV": 3.89, "magnetic_order": "none"}, "notes_on_the_results": {"notes": ["With 2% less and more volume (steps of 0.02 in ln V), and the shape and atoms relaxed, the pressure changes by +0.28 and −0.24 GPa, which is a bulk modulus of 13.1 GPa. Each 1% of volume changes a by 0.29%, b by 0.41% and c by 0.27%, and the angles too.", "The r²SCAN+rVV10 gap changes by −4 meV when squeezed and by +4 meV when stretched, so dE/d ln V is 0.20 eV and dE/dP is −15.6 meV per GPa.", "The least direct gap changes by −4 meV when squeezed and by +5 meV when stretched, so its dE/d ln V is 0.22 eV and its dE/dP is −16.6 meV per GPa.", "A slope of under 1 eV in the volume is within the method's error, so even its sign is unsure.", "The remaining notes are on the crystal's structure and ground state.", "Its volume ends 7% smaller than in the measured structure from which it began. The calculation leaves out thermal and zero-point expansion."]}, "run_times": {"this_property": ["r²SCAN+rVV10 relaxation in a fixed cell, 7 runs (50 atoms, 135 k-points): from 34 s (2 steps) to 2.8 min (8 steps) on 16 vCPUs (Intel Xeon), summing to 11 min.", "r²SCAN+rVV10 single point with band energies, 3 runs (50 atoms, 36 k-points, bands at 33 k-points): 17 to 29 s each on 16 vCPUs (Intel Xeon), summing to 72 s.", "Together these used 3.1 vCPU-hours."]}}